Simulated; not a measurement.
{"material": "amorphous C₈₆B₈H₆ at 3.199 g/cm³", "family": "covalent amorphous films", "design": {"base": "C", "second": "H", "second_percent": 6, "third": "B", "third_percent": 8, "fourth": null, "fourth_percent": 0, "packing": 98}, "nominal_atomic_percent": {"B": 8.0, "C": 86.0, "H": 6.0}, "method": "One cell of this glass, which learned potentials quenched from the melt and DFT then relaxed. One cell's values scatter about the glass's. Springs hindered gas molecules from forming while it was hot, and where there is Si they also hinder any O from bonding to C or H. The density is an input. So fast a quench leaves far more dangling bonds than a real film has, and the composition may really crystallise or unmix. VASP then calculated the cells in r²SCAN+rVV10 at one k-point, without spin. A cell counts as relaxed if no force is over 0.15 eV/Å. A learned potential proposes how the ions follow a strain or a field, and directions in which it slides are pinned. That can leave one cell's modulus a fifth too high. The moduli are Voigt's averages, an upper bound. Neighbours are counted within 0.4 Å of the sum of their covalent radii but not across four-membered rings, and their means are over the atoms other than hydrogen. The mean bond length averages each kind of bond's median, and leaves out bonds to hydrogen. The formation energy is from the elements' crystals and molecules, whose runs had their own cutoff and k-meshes, with no correction. The electrons' responses are plain r²SCAN's. The spectrum is of independent electrons on a finer mesh, with the empty bands raised by HSE06's shift. The index is at 633 nm, from ε∞ in a finite field, with that spectrum's dispersion. A defect's absorption can pull a cell's index below √ε∞.", "check_against_measurements": {"summary": "Against measurements on deposited films, at their measured densities, this method's mean error, and its root-mean-square error in a change, were: Young's modulus 15% high and 31% (9 cases, and 4 with no value); index 31% high and 76% (10 cases, and 7 with no value); dielectric constant κ 4% low and 23% (13 cases, and 1 with no value). Over amorphous materials of all sorts, they were 1% high and 2% for 50 bond lengths, and 1% high and 13% for 53 coordination numbers. The index did no better than predicting no change. No formation energy or thermal conductivity was compared.", "properties": {"Young's modulus": {"bar": "missed, with an error in a change of 31%, against a bar of 22% and 143% for predicting no change", "least_change_taken_as_resolved": "37%"}, "dielectric constant κ": {"bar": "missed, with an error in a change of 23%, against a bar of 15% and 40% for predicting no change", "least_change_taken_as_resolved": "27%"}, "mean bond length": {"bar": "missed, with an error in a change of 2.7% among films, against a bar of 2% and 22% for predicting no change", "least_change_taken_as_resolved": "4%"}, "mean coordination number": {"bar": "missed, with an error in a change of 13% (15% among films), against a bar of 10% and 69% for predicting no change", "least_change_taken_as_resolved": "17%"}}, "failed": {"refractive index": "an error in a change of 76%, against a bar of 3.5% and 18% for predicting no change"}}, "atoms_in_the_cell": {"B": 8, "C": 87, "H": 6}, "density_g_per_cm3": 3.199, "youngs_modulus_gpa": 747.527, "mean_coordination": 3.874, "mean_bond_length_angstrom": 1.525, "formation_energy_ev_per_atom": 0.516, "pressure_gpa": 24.171, "refractive_index": 2.691, "bulk_modulus_gpa": 402.006, "shear_modulus_gpa": 314.065, "electronic_dielectric_constant": 6.825, "hse06_gap_between_levels_at_gamma_ev": 1.258, "failures": ["It gave no ions' response. The learned potential, which proposes the ions' moves, kept sliding into other minima."], "structure_from_the_learned_potential": {"cubic_cell_side_angstrom": 8.389, "positions_angstrom": {"B": [[4.54, 3.924, 2.484], [5.209, 5.418, 0.797], [4.652, 0.295, 2.544], [1.795, 5.817, 4.185], [2.942, 3.054, 4.532], [7.678, 6.699, 3.024], [7.93, 2.494, 0.383], [1.391, 2.304, 7.894]], "C": [[2.195, 2.196, 6.484], [3.725, 2.022, 6.934], [0.728, 3.773, 4.998], [7.748, 7.099, 5.218], [2.814, 7.642, 8.172], [7.92, 4.515, 7.772], [0.036, 3.139, 7.542], [4.313, 3.547, 5.169], [2.977, 1.728, 3.663], [0.216, 5.662, 7.165], [4.195, 4.996, 4.746], [1.467, 5.909, 1.508], [7.407, 0.553, 1.79], [0.525, 4.757, 1.852], [5.833, 0.478, 1.546], [0.699, 7.945, 7.031], [4.586, 4.022, 0.978], [6.938, 4.227, 3.338], [4.389, 3.355, 6.672], [2.458, 4.746, 6.4], [1.719, 8.256, 0.627], [4.065, 0.004, 8.195], [7.849, 2.39, 6.395], [3.17, 7.737, 4.497], [1.688, 5.656, 7.3], [5.661, 1.588, 5.448], [4.363, 5.809, 7.491], [1.413, 3.507, 1.932], [0.501, 5.084, 4.463], [5.661, 3.08, 0.4], [8.085, 1.745, 4.114], [5.508, 1.577, 0.446], [1.935, 7.297, 3.743], [4.807, 8.126, 6.86], [3.201, 0.74, 4.922], [4.45, 6.757, 6.361], [1.911, 3.505, 5.717], [6.597, 5.012, 5.697], [8.118, 5.132, 3.157], [5.765, 3.299, 7.287], [2.349, 5.429, 0.366], [6.177, 8.13, 7.363], [4.101, 1.752, 2.645], [4.369, 7.465, 3.562], [4.416, 6.563, 1.377], [6.837, 7.267, 4.115], [2.096, 7.158, 6.929], [3.626, 4.431, 7.265], [3.448, 6.367, 0.237], [4.357, 0.993, 5.959], [7.936, 2.934, 5.022], [4.789, 7.936, 1.078], [6.962, 3.351, 1.154], [3.231, 1.826, 1.196], [7.505, 1.706, 2.896], [6.748, 6.993, 7.767], [0.725, 7.181, 1.027], [8.255, 6.94, 7.914], [6.561, 1.049, 7.828], [2.31, 6.303, 2.733], [4.06, 1.441, 8.364], [7.859, 1.019, 0.37], [5.547, 6.947, 4.275], [0.092, 8.11, 5.697], [5.299, 5.944, 5.319], [1.951, 0.95, 2.849], [7.967, 5.74, 5.68], [6.71, 2.931, 2.556], [5.239, 2.718, 3.073], [6.5, 4.592, 7.142], [6.449, 2.067, 6.697], [8.332, 7.789, 2.207], [6.701, 3.792, 4.722], [4.149, 5.019, 3.303], [7.725, 4.646, 0.902], [0.836, 0.711, 8.093], [3.15, 4.117, 0.29], [2.877, 5.562, 5.246], [1.028, 8.369, 3.4], [0.613, 0.709, 4.699], [3.816, 6.308, 2.704], [2.287, 2.969, 0.74], [1.914, 1.17, 5.477], [5.889, 5.734, 7.875], [5.471, 2.846, 4.579], [3.117, 6.908, 5.754], [2.306, 0.769, 1.598]], "H": [[0.838, 2.687, 2.331], [8.337, 1.442, 6.407], [6.216, 0.82, 4.924], [2.121, 3.769, 2.722], [6.078, 4.835, 3.042], [7.165, 5.549, 1.139]]}}, "structure_relaxed_by_dft": {"cubic_cell_side_angstrom": 8.389, "positions_angstrom": {"B": [[4.399, 3.921, 2.469], [5.263, 5.415, 0.8], [4.693, 0.328, 2.528], [1.744, 5.839, 4.33], [2.846, 2.953, 4.699], [7.699, 6.73, 2.991], [7.852, 2.497, 0.362], [1.395, 2.327, 7.867]], "C": [[2.253, 2.191, 6.4], [3.741, 2.024, 6.925], [0.73, 3.768, 5.019], [7.761, 7.077, 5.226], [2.84, 7.656, 8.172], [7.924, 4.519, 7.782], [0.06, 3.136, 7.543], [4.268, 3.556, 5.166], [2.928, 1.674, 3.713], [0.217, 5.674, 7.19], [4.116, 5.006, 4.738], [1.506, 5.876, 1.52], [7.446, 0.574, 1.771], [0.531, 4.742, 1.853], [5.879, 0.513, 1.579], [0.728, 7.954, 7.015], [4.579, 4.041, 0.995], [6.893, 4.261, 3.328], [4.39, 3.367, 6.672], [2.448, 4.75, 6.468], [1.741, 8.274, 0.605], [4.088, 0.017, 8.197], [7.846, 2.391, 6.385], [3.219, 7.688, 4.504], [1.69, 5.676, 7.339], [5.664, 1.596, 5.44], [4.377, 5.811, 7.5], [1.362, 3.452, 1.88], [0.466, 5.091, 4.494], [5.647, 3.098, 0.402], [8.094, 1.733, 4.08], [5.525, 1.592, 0.445], [1.969, 7.203, 3.789], [4.834, 8.126, 6.869], [3.244, 0.671, 4.925], [4.474, 6.742, 6.378], [1.839, 3.552, 5.844], [6.583, 5.004, 5.701], [8.118, 5.129, 3.161], [5.76, 3.315, 7.286], [2.369, 5.441, 0.378], [6.207, 8.135, 7.358], [4.091, 1.794, 2.65], [4.423, 7.469, 3.549], [4.478, 6.573, 1.35], [6.863, 7.252, 4.098], [2.114, 7.174, 6.94], [3.639, 4.442, 7.286], [3.473, 6.386, 0.241], [4.38, 0.972, 5.961], [7.934, 2.917, 4.997], [4.781, 7.983, 1.102], [6.938, 3.379, 1.152], [3.224, 1.856, 1.192], [7.498, 1.719, 2.876], [6.757, 7.011, 7.813], [0.771, 7.185, 1.028], [8.281, 6.956, 7.942], [6.572, 1.074, 7.818], [2.416, 6.18, 2.731], [4.073, 1.456, 8.362], [7.893, 1.037, 0.363], [5.583, 6.916, 4.283], [0.119, 8.085, 5.668], [5.285, 5.93, 5.306], [1.964, 0.904, 2.831], [7.947, 5.74, 5.708], [6.668, 2.95, 2.553], [5.194, 2.779, 3.083], [6.507, 4.591, 7.144], [6.447, 2.082, 6.686], [8.373, 7.79, 2.188], [6.685, 3.805, 4.721], [3.813, 5.072, 3.272], [7.728, 4.664, 0.905], [0.87, 0.726, 8.061], [3.163, 4.141, 0.297], [2.858, 5.55, 5.322], [1.065, 8.294, 3.36], [0.617, 0.669, 4.636], [3.91, 6.385, 2.659], [2.287, 2.977, 0.698], [1.95, 1.194, 5.374], [5.909, 5.731, 7.884], [5.438, 2.863, 4.588], [3.144, 6.896, 5.787], [2.313, 0.79, 1.584]], "H": [[0.718, 2.627, 2.148], [8.335, 1.446, 6.38], [6.224, 0.835, 4.906], [2.011, 3.55, 2.747], [6.048, 4.892, 3.024], [7.199, 5.595, 1.137]]}}, "run_times": ["melt and quenches on learned NEPs in LAMMPS, and an anneal on PET-MAD-S 1.6, 6 runs (101 to 107 atoms): 6,549 to 6,856 s each on 4 vCPUs (AMD EPYC).", "r²SCAN+rVV10 relaxation in VASP, 6 runs (101 to 107 atoms): 243 to 793 s each on 16 vCPUs (AMD EPYC, Intel Xeon).", "r²SCAN response to a field in VASP, 4 runs (101 to 102 atoms): 374 to 1,227 s each on 16 vCPUs (AMD EPYC, Intel Xeon).", "r²SCAN+rVV10 force constants in VASP, 2 runs (101 to 102 atoms): 456 to 496 s each on 16 vCPUs (AMD EPYC).", "r²SCAN+rVV10 elastic constants in VASP, 5 runs (101 to 107 atoms): 485 to 866 s each on 16 vCPUs (AMD EPYC, Intel Xeon).", "HSE06 levels in VASP, 4 runs (101 to 102 atoms): 43 to 85 s each on 16 vCPUs (AMD EPYC, Intel Xeon).", "r²SCAN optical spectrum in VASP, 4 runs (101 to 102 atoms): 158 to 276 s each on 16 vCPUs (AMD EPYC, Intel Xeon).", "r²SCAN+rVV10 force constants in VASP, with no result, 2 runs: 312 to 331 s each on 16 vCPUs (Intel Xeon).", "r²SCAN+rVV10 elastic constants in VASP, with no result: 475 s on 16 vCPUs (AMD EPYC)."]}